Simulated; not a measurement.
{"formula": "La3NiAlS7", "space_group": "P6_3", "property": "surface energy and band edges", "of": {"face": "(1 0 -1 1)", "terminations": ["S, with S at 0.24 Å and S at 0.95 Å beneath it as cut", "S, with La at 0.39 Å beneath it as cut"]}, "method": {"name": "r²SCAN on a slab", "program": "dft"}, "notes": ["Those differ slightly, which adds to the error of any difference between the runs, and can by itself fail a check.", "The cut isn't flat, but goes round some atoms.", "The cut breaks 9.2 La–S (2.89 to 3.06 Å), 2.8 Ni–S (2.53 Å) and 0.9 Al–S (2.22 Å) bonds per nm², besides 3.7 La–S (3.71 Å) contacts, for the two new faces together.", "The slab's two sides differ, so its energy and stress are their means, and any pair of numbers is in the order of the terminations.", "The slab is bare and stoichiometric. A learned potential (PET-OMat) chose its cut.", "The remaining notes are on the crystal's structure and ground state.", "r²SCAN can choose the wrong magnetic order, or give one to a crystal that really has none."], "caution": "Some of these results are doubtful; see the notes after them.", "structure": {"cell": {"a": 10.134, "c": 6.13}, "sites": [["La", "6c", 0.1439, 0.3736, 0], ["Ni", "2a", 0, 0, 0.3053], ["Al", "2b", "1/3", "2/3", 0.4229], ["S", "2b", "1/3", "2/3", 0.7846], ["S", "6c", 0.0875, 0.2227, 0.5644], ["S", "6c", 0.0999, 0.579, 0.2793]], "relaxed_in": "r²SCAN", "starting_structure": "a calculated one from the Materials Project", "slab": {"atoms": 96, "thickness_A": 20.1, "surface_cell": {"a": 10.13, "b": 11.84, "gamma": 64.7}}}, "values": {"mean_surface_energy_J_per_m2": null, "ionisation_energy_eV": null, "electron_affinity_eV": null}, "ground_state": {"method": "r²SCAN", "program": "dft", "energy_above_hull_meV_per_atom": 0, "magnetic_order": "antiferromagnetic"}, "notes_on_the_results": {"notes": ["As cut, the slab has an electric field inside, from a polar cut or from charge that passes between its sides, and it wasn't relaxed. Another termination of this face needn't have one. Such a field tilts a slab's levels, and makes its energy depend on its thickness. So its figures are unreliable, and none is given as a value.", "The remaining notes are on the crystal's structure and ground state.", "Without a U, the gap in r²SCAN of a compound with moments on an open d shell can be several times too narrow."], "on_the_method": {"known_error": "None applies, since it gives no value."}}, "run_times": {"this_property": ["The learned potential PET-OMat, first guess at the structure, which DFT may not use (24 atoms): 16 s on 4 vCPUs (AMD EPYC).", "The learned potential PET-OMat, screening and relaxations of candidate slabs, 6 runs: from 70 s (at most 96 atoms, 1 face) to 6.9 min (at most 96 atoms, 12 faces) on 16 vCPUs, summing to 17 min.", "r²SCAN single point, 26 runs (spin-polarised): from 26 s (24 atoms, 28 k-points) to 7.0 min (24 atoms, 456 k-points) on 16 vCPUs (AMD EPYC), summing to 71 min.", "r²SCAN single point (120 atoms, 24 k-points, spin-polarised, cell with vacuum): 16 min on 32 vCPUs (AMD EPYC).", "r²SCAN single point, 3 runs (24 atoms, spin-polarised): from 33 s (16 k-points) to 71 s (20 k-points) on 4 vCPUs (AMD EPYC), summing to 2.8 min.", "r²SCAN relaxation in a fixed cell, 8 runs (spin-polarised, cell with vacuum): from 90 s (48 atoms, 6 k-points, 6 steps) to 8.3 min (96 atoms, 8 k-points, 7 steps) on 16 vCPUs (AMD EPYC), summing to 28 min.", "r²SCAN single point with band energies, 4 runs (bands at 17 k-points, spin-polarised, cell with vacuum): from 4.8 min (72 atoms, 15 k-points) to 9.3 min (96 atoms, 10 k-points) on 16 vCPUs (AMD EPYC), summing to 28 min.", "r²SCAN single point with band energies (24 atoms, 16 k-points, bands at 1 k-point, spin-polarised): 33 s on 4 vCPUs (AMD EPYC).", "HSE06 single point with band energies (24 atoms, 16 k-points, bands at 2 k-points, spin-polarised): 2.2 min on 16 vCPUs (AMD EPYC).", "HSE06 single point, unfinished (48 atoms, 6 k-points, spin-polarised, cell with vacuum): 5.0 h on 16 vCPUs (AMD EPYC).", "HSE06 single point (48 atoms, 4 k-points, spin-polarised, cell with vacuum): 79 min on 16 vCPUs (AMD EPYC).", "HSE06 single point, 2 runs (72 atoms, spin-polarised, cell with vacuum): 48 min (2 k-points) and 53 min (3 k-points) on 32 vCPUs (AMD EPYC).", "r²SCAN single point, 2 runs (72 atoms, spin-polarised, cell with vacuum): 3.9 min (4 k-points) and 26 min (36 k-points) on 16 vCPUs (AMD EPYC).", "r²SCAN single point, 2 runs (96 atoms, 30 k-points, spin-polarised, cell with vacuum): 1.9 to 2.0 h each on 32 vCPUs (AMD EPYC).", "r²SCAN single point, with its SCF unconverged (96 atoms, 30 k-points, spin-polarised, cell with vacuum): 2.0 h on 32 vCPUs (AMD EPYC).", "r²SCAN single point, out of memory (96 atoms, 30 k-points, spin-polarised, cell with vacuum): 3 s on 32 vCPUs (AMD EPYC).", "Together these used 401 vCPU-hours.", "These runs were for 10 cuts of its faces together."]}}